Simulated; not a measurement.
{"formula": "PbHfCl6", "space_group": "P-31c", "property": "refractive index and optical absorption", "method": {"name": "r²SCAN with spin–orbit coupling, by independent particles, with the shift that would give HSE06's gap without the coupling, and without excitons, local fields or phonons", "program": "dft", "known_error": "In our tests it missed 15 measured gaps of compounds of Tl, Pb or Bi by 0.4 eV on average, mostly too low, and eight refractive indices were 4% too high."}, "notes": ["Each transition is smeared by 0.1 eV, which limits how well an onset is placed.", "Local fields would lower the index and the absorption most for light polarised perpendicular to its layers. In our tests on four layered semiconductors, that index less the one within the layers was 0.2 to 0.6 too high, so a large birefringence may be half the real one, and a small one many times too small or of the wrong sign.", "In our tests on five halides of Tl or Pb, HSE06's gap with the coupling was 0.4 to 1.0 eV narrower than the measured one.", "The remaining notes are on the crystal's structure and ground state.", "The gap of a halide in r²SCAN+rVV10 is typically 25 to 35% too narrow, by our tests.", "With spin–orbit coupling a gap in r²SCAN+rVV10 is usually too narrow, so it needn't be nearer the real one than the gap without."], "values": {"refractive_index_at_long_wavelengths": 1.91, "electronic_permittivity": 3.66, "refractive_index_at_589_nm": 1.97, "refractive_index_at_589_nm_by_polarisation": {"across c": 2.01, "along c": 1.9}, "birefringence_at_long_wavelengths": 0.092, "birefringence_at_589_nm": 0.11, "abbe_number": 21, "onset_of_direct_absorption_at_1_per_μm_eV": 4.66, "onset_above_band_gap_eV": 0.03, "onset_of_direct_absorption_at_10_per_μm_eV": 4.66, "direct_absorption_at_589_nm_per_μm": 0, "efficiency_of_an_ideal_solar_cell_0.5_μm_thick_by_direct_absorption_percent": 0.0}, "structure": {"cell": {"a": 6.953, "c": 11.469}, "sites": [["Pb", "2a", 0, 0, 0.25], ["Hf", "2c", "1/3", "2/3", 0.25], ["Cl", "12i", 0.0456, 0.3787, 0.1255]], "relaxed_in": "r²SCAN+rVV10", "starting_structure": "a guess, made by putting other elements into another crystal's structure, and relaxing or resizing it with learned potentials"}, "ground_state": {"method": "r²SCAN+rVV10", "program": "dft", "energy_above_hull_meV_per_atom": 15, "magnetic_order": "none"}, "notes_on_the_results": {"notes": ["Every transition is moved up by 0.75 eV, which without the coupling would make the least direct gap 4.98 eV, as in HSE06. The coupling narrows r²SCAN's least direct gap by 0.32 eV, to 3.90 eV, which the shift makes 4.66 eV. It narrows r²SCAN's band gap by 0.32 eV, and the same change turns the 4.95 eV in HSE06 into 4.62 eV.", "Up to 12 eV, the mean ε₂, smoothed by 0.1 eV, has 7 peaks, of which the lowest in energy and the most prominent are 4.6 at 4.8 eV, 4.3 at 6.1 eV, 3.8 at 8.8 eV and 2.9 at 10.1 eV.", "Without the coupling, by the same functional and shift, absorption would reach 1 per μm at 4.98 eV, which is 0.03 eV above its band gap of 4.95 eV; the index at 589 nm would be 1.95; the Abbe number would be 23.6; a film's efficiency would be 0.0%."]}, "run_times": {"this_property": ["r²SCAN single point, 2 runs (16 atoms): 11 s (32 k-points) and 14 s (81 k-points) on 4 vCPUs (Intel Xeon).", "r²SCAN single point with band energies, 2 runs (16 atoms, 32 k-points): 12 s (bands at 37 k-points) and 13 s (bands at 26 k-points) on 16 vCPUs (Intel Xeon).", "HSE06 single point with band energies (16 atoms, 12 k-points, bands at 6 k-points): 44 s on 16 vCPUs (Intel Xeon).", "r²SCAN+SOC single point with band energies (16 atoms, 32 k-points, with a search for the band edges over many further k-points): 14 s on 16 vCPUs (Intel Xeon).", "r²SCAN+SOC single point with independent-particle optics (16 atoms, 48 k-points, 1,296-point k-mesh for the optics, 354 bands): 12 min on 16 vCPUs (Intel Xeon).", "r²SCAN single point with independent-particle optics (16 atoms, 48 k-points, 1,296-point k-mesh for the optics, 177 bands): 68 s on 16 vCPUs (Intel Xeon).", "r²SCAN single point with independent-particle optics (16 atoms, 48 k-points, 177 bands, k·p interpolation between the k-points): 2.2 min on 4 vCPUs (Intel Xeon).", "Together these used 4.1 vCPU-hours."]}}